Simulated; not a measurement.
{"property": "binding of a point defect to a dislocation", "host": "SiC", "host_structure": "4H", "dislocation": "threading edge (a-type) dislocation", "burgers_vector": "1/3⟨11-20⟩, 3.08 Å long", "line": "[0001]", "glide_plane": "{1-100}", "form": "a bonding from a further search", "defect": "O in place of C", "series": ["Substitutes for C, and its vacancy, at the threading edge (a-type) dislocation in 4H-SiC, by defect", "O in place of C at the dislocations of 4H-SiC, by dislocation"], "definition": "The defect's energy in the perfect crystal less that at its best place found at the core, each over the same cell without it, so that a positive value means attraction. The defect is defined by the atoms added and removed, and may take any shape. The main value has the Fermi level at the middle of each method's own gap, and on each side the charge that HSE06 makes stable there, among those found. The cores' own bands keep their filling.", "cell": "A periodic cell of 480 atoms, 10.1 Å long along the line, has two straight dislocations of opposite sign. Each lies 14 Å from the nearest other, and the cell was strained to cancel its mean stress, except along the line. One dislocation takes the defect.", "method": "Plane-wave PAW DFT in our DFT code, at 0 K, with no vibrations or spin–orbit coupling. Every run has a cutoff of 330 eV (the middle of its fade, and below the program's default for many elements) and Gaussian smearing of 0.01 eV. r²SCAN relaxed the structures, at its own lattice. The values in HSE06 and a dielectric-dependent r²SCAN hybrid (15.1% exact exchange, which is 1/ε∞ in r²SCAN) are single points on those. Each supercell's energy follows our DFT code's search for lower electronic states, magnetic ones included. The reference is a perfect supercell of 480 atoms with the same length along the line. Forces are under 0.02 eV/Å, at the k-point (¼, ¼, ¼). Charged cells have Kumagai and Oba's correction, with r²SCAN's static permittivity (a mean of 10.0), and the two cells are aligned by the potential at the atoms farthest from the cores. A charge counts only where our own test finds its carriers bound to the defect, and not spread through the cell or along a core. A carrier that only a hybrid's own relaxation would trap is missed.", "search": "At the core the learned potential PET-MAD made 75 relaxations, from unlike sites and from random leaps. At each charge of the main search another learned potential relaxed 55 starts. DFT relaxed 13 structures: the lowest of those and some sites picked for their strain or bonding, and at other charges its own lowest and some with a bond opened. The perfect crystal was searched likewise, with 15 in DFT.", "known_errors": "This kind of calculation missed its small check against measurements. In Si, r²SCAN binds neutral O 44% and neutral B 90% more strongly than measured, and neutral Au 53% more weakly, though measurements average over sites. A weaker check of sites, mostly against images of nitride alloys, passed with 9 of 10: in eight cases in GaN, AlN and diamond (four from one experiment) r²SCAN puts the solute on the observed side of the core, as its size alone would, and in GaN it picks the dislocation that gathers more Al, but not the one that gathers more Mg. Binding energies in other hosts, and the charge levels, are unchecked. In 15 repeats, a cell with 1.8 times the atoms changed r²SCAN's binding by 0.025 eV (3%) on average, and by up to 0.08 eV (20%) for a charged dopant in GaAs. In 5, a longer line changed it by 0.016 eV (1%) on average. In 29 random cases, two searches from different seeds, one twice as wide and neither with exchanges of atoms, gave main values within 0.05 eV in 25. For a vacancy and an interstitial in SiC they differed by 0.6 and 0.7 eV (19 and 66%). In 6 cases the energy at some charge differed by over 0.1 eV, so the other charges and the levels are less sure. On 67 bindings in 14 semiconductors, r²SCAN in VASP differed by 0.024 eV (2%) on average, and at most by 0.18 eV (43%), for Cu in InP. That leaves out five in which VASP ended in another spin state, and those in which it gave no value. In 58 tests of r²SCAN, PBEsol and RPBE on small cells, these settings gave forces within 0.5% of those at 600 eV with the default cores.", "doubts": ["Some of these results are doubtful; see the notes after them."], "charge": {"at_the_core": 0, "in_the_perfect_crystal": 2}, "binding_energy_eV": {"r²SCAN": 4.82, "HSE06": 4.58, "dielectric-dependent r²SCAN hybrid": 4.79}, "agreement": "All find attraction. They span 0.24 eV, or 5% of their mean size.", "by_charge": {"+2": {"r²SCAN at the core": "3 Si at 1.74–1.86 Å, 0.0 μB", "r²SCAN in the perfect crystal": "4 Si at 2.01 Å, 0.0 μB", "binding_eV": {"r²SCAN": 3.25, "HSE06": 3.21}}, "+1": {"r²SCAN at the core": "3 Si at 1.74–1.87 Å, 1.0 μB", "r²SCAN in the perfect crystal": "3 Si at 1.83–1.85 Å, 1.0 μB", "binding_eV": {"r²SCAN": 4.7, "HSE06": 4.69}}, "0": {"r²SCAN at the core": "3 Si at 1.73–1.90 Å, 0.0 μB", "r²SCAN in the perfect crystal": "2 Si at 1.67–1.68 Å, 0.0 μB", "binding_eV": {"r²SCAN": 5.87, "HSE06": 5.88}}, "−2": {"r²SCAN at the core": "changes the other dislocation's bonds, probably by passing carriers to it", "r²SCAN in the perfect crystal": "leaves electrons in a band"}}, "charge_levels": {"about": "Transitions between the charges that count, in eV above the perfect crystal's valence edge, so with no shallow, hydrogen-like ones. HSE06 has only the charges that r²SCAN makes stable in or near its gap, at the core or in the crystal. The core's are given only within the window in which the clean core stays neutral, as judged by the clean array's bands and by opening or forming a bond to trap two carriers, with like trials of one. Here it's narrowed by a deeper trap, which separate runs found by relaxing a guest's charged form without the guest.", "r²SCAN": {"crystal's_gap": 2.61, "in_the_perfect_crystal": {"+2/+1": 1.7, "+1/0": 1.96}, "window": [0.69, 1.22], "at_the_core": {"+1/0": 0.79}, "binding_eV_with_the_Fermi_level_at_the_window's_ends": [3.69, 4.65]}, "HSE06": {"crystal's_gap": 3.14, "in_the_perfect_crystal": {"+2/+1": 2.12, "+1/0": 2.31}, "window": [0.97, 1.71], "at_the_core": {"+1/0": 1.13}, "binding_eV_with_the_Fermi_level_at_the_window's_ends": [3.54, 4.86]}}, "by_place": {"about": "r²SCAN's binding at each unlike place that it relaxed, with the charge 0 there and in the perfect crystal. It leaves out 1 where the defect didn't hold that charge or the other dislocation changed, which may be lower. The crystal has hexagonal and cubic sites, and the reference is the lower, so a place of the other sort includes their difference.", "columns": ["x from the core's middle (Å)", "y", "the clean site's volume (% over the crystal's)", "nearest atoms", "binding (eV)"], "rows": [[0.4, 2.2, 17.8, "3 Si at 1.73–1.90 Å", 5.87], [-2.2, 0.2, 29.2, "3 Si at 1.75–1.89 Å", 4.9], [1.3, -1.0, 35.0, "3 Si at 1.82–1.94 Å", 4.69], [-1.0, 1.3, -4.9, "3 Si at 1.75–1.82 Å", 3.73], [0.4, 3.8, -10.8, "3 Si at 1.79–1.85 Å", 2.87]]}, "structures_in_r²SCAN": {"about": "Of the main states. Atoms are given in Å from the guest, with z along the line, and at the core y normal to {1-100}. The crystal's nearest neighbours are 1.89 Å apart. A Löwdin charge depends on its basis, and suits only a comparison of the two places.", "clean_core": {"period_ang": 10.08, "in_10.08_ang_of_line": {"rings_of_3_4_5_or_7_atoms": {"4": 1, "5": 2, "7": 2}, "atoms_without_their_four_usual_neighbours": {"C bonded to 1 C and 3 Si": 2, "C bonded to 3 Si": 3, "Si bonded to 3 C": 3, "Si bonded to 3 C and 1 Si": 2}}, "shortest_and_longest_bonds_ang": {"Si–C": [1.74, 2.07], "Si–Si": [2.21, 2.21], "C–C": [1.63, 1.63]}, "least_and_greatest_bond_angle_deg": [81, 135]}, "at_the_core": {"ang_from_the_core's_middle": 2.2, "side": "the extra half-plane's (compressed)", "clean_site's_Voronoi_volume_percent_over_the_crystal's": 17.8, "clean_site's_neighbours": {"Si": 3}, "electron's_potential_energy_at_the_clean_site_over_the_far_atoms'_eV": 0.91, "nearest_atoms": "3 Si at 1.73–1.90 Å", "ang_off_its_site": 0.24, "host_atoms_that_moved_over_0.3_bonds": 0, "Lowdin_charge_e": -0.72, "moment_added_to_the_cell_muB": 0.0, "atoms": ["O 0.00 0.00 0.00", "Si -1.44 0.67 0.69", "Si 1.47 0.62 0.69", "Si 0.00 -0.43 -1.85", "C -2.73 -0.40 0.05", "C 1.50 2.32 0.05", "C -1.48 2.36 0.05", "C 2.75 -0.48 0.06", "C -1.39 0.60 -2.46", "C 1.43 0.57 -2.46", "C -1.39 0.64 2.53", "C 1.45 0.62 2.53", "C 0.60 -3.02 0.13", "Si -2.31 -2.11 0.68", "Si 2.27 -2.25 0.70", "Si 0.02 3.22 0.69", "Si 1.50 2.30 -1.83", "Si -1.47 2.33 -1.83", "Si 0.59 -2.81 -1.70", "Si -2.76 -0.43 -1.87", "Si 2.79 -0.47 -1.83"]}, "in_the_perfect_crystal": {"nearest_atoms": "4 Si at 2.01 Å", "ang_off_its_site": 0.01, "host_atoms_that_moved_over_0.3_bonds": 0, "Lowdin_charge_e": -0.68, "moment_added_to_the_cell_muB": 0.0, "charge_correction_eV": 0.34, "atoms": ["O 0.00 0.00 0.00", "Si 0.00 0.00 -2.01", "Si -1.64 -0.95 0.67", "Si 0.00 1.89 0.67", "Si 1.64 -0.95 0.67", "C -3.06 0.01 0.00", "C -1.52 -2.65 0.00", "C -1.54 2.64 0.00", "C 1.52 -2.65 0.00", "C 1.54 2.64 0.00", "C 3.06 0.01 0.00", "C -1.52 -0.88 2.51", "C -1.53 -0.89 -2.50", "C 0.00 1.77 -2.50", "C 1.53 -0.89 -2.50", "C 0.00 1.76 2.51", "C 1.52 -0.88 2.51"]}}, "notes_on_the_results": {"doubts": ["In r²SCAN the clean cell would itself take up charge at that Fermi level, so the neutral line isn't the true reference there.", "The cell's two cores are bonded differently, and the defect's has more dangling bonds than the other, so a better rebuilt core would probably bind less."]}, "run_times": ["r²SCAN relaxation of the host alone in the dipole's cell, with a search for lower electronic states, in our DFT code (480 atoms): 604 s on 16 vCPUs (AMD EPYC).", "a search of a defect's sites and shapes, with the learned potential PET-MAD, 2 runs (480 atoms): 276 to 416 s each on 16 vCPUs (AMD EPYC).", "r²SCAN relaxation of the defect in the dipole's cell, with a search for lower electronic states, in our DFT code, 13 runs (480 atoms): 20 to 58 s each on one H100.", "relaxations with a learned potential, and not DFT, 8 runs (480 atoms): 4 to 17 s each on one shared H100.", "HSE06 single point of the defect in the dipole's cell, with a search for lower electronic states, in our DFT code, 3 runs (480 atoms): 25 to 26 s each on one H100.", "HSE06 single point of the host alone in the dipole's cell, with a search for lower electronic states, in our DFT code (480 atoms): 24 s on one H200.", "r²SCAN relaxation of carriers that the clean core traps, in the dipole's cell, with a search for lower electronic states, in our DFT code, 13 runs (480 atoms): 650 to 3,974 s each on 16 vCPUs (AMD EPYC, Intel Xeon).", "HSE06 single point of carriers that the clean core traps, in the dipole's cell, with a search for lower electronic states, in our DFT code, 2 runs (480 atoms): 26 to 27 s each on one H200.", "HSE06 single point of carriers that the clean core traps, in the dipole's cell, with a search for lower electronic states, in our DFT code, 4 runs (480 atoms): 965 to 1,802 s each on 16 vCPUs (AMD EPYC, AMD EPYC 9755, Intel Xeon).", "r²SCAN relaxation of the host after the guest has left, in the dipole's cell, with a search for lower electronic states, in our DFT code (480 atoms): 831 s on 16 vCPUs (Intel Xeon).", "dielectric-dependent r²SCAN hybrid single point of the defect in the dipole's cell, with a search for lower electronic states, in our DFT code (480 atoms): 35 s on one H100.", "dielectric-dependent r²SCAN hybrid single point of the host alone in the dipole's cell, with a search for lower electronic states, in our DFT code (480 atoms): 31 s on one H200.", "r²SCAN relaxation of the host alone in the perfect supercell, with a search for lower electronic states, in our DFT code (480 atoms): 204 s on 16 vCPUs (AMD EPYC).", "r²SCAN relaxation of the defect in the perfect supercell, with a search for lower electronic states, in our DFT code, 15 runs (480 atoms): 16 to 28 s each on one H100.", "HSE06 single point of the defect in the perfect supercell, with a search for lower electronic states, in our DFT code, 3 runs (480 atoms): 24 to 25 s each on one H100.", "HSE06 single point of the host alone in the perfect supercell, with a search for lower electronic states, in our DFT code (480 atoms): 27 s on one H100.", "dielectric-dependent r²SCAN hybrid single point of the defect in the perfect supercell, with a search for lower electronic states, in our DFT code (480 atoms): 30 s on one H100.", "dielectric-dependent r²SCAN hybrid single point of the host alone in the perfect supercell, with a search for lower electronic states, in our DFT code (480 atoms): 33 s on one H100."]}